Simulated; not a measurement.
{"formula": "Rb2CeCu3F12", "space_group": "Cm", "property": "relaxed structure and formation energy", "method": {"name": "r²SCAN", "program": "dft", "known_error": "On oxides and halides in our tests, it missed measured formation enthalpies by 0.07 eV per atom and volumes by 1% on average. Its competing phases and elements may have used any of our builds. Put on one zero, their energies agreed within 0.13 meV per atom in nine of ten, but about one magnetic run in fifty ended in another state."}, "notes": ["A learned potential took the relaxation's first steps, and DFT finished it. No distortion of lower symmetry was looked for, except any that an order of spins or orbitals brings, so the crystal may be unstable against one.", "The hull is built from a list of measured and predicted phases of these elements, in the same method. Most of those were relaxed by a learned potential and then loosely by DFT, which in a few left the potential's cell as it was.", "In our tests the cohesive energies of 22 transition metals missed by 0.4 eV per atom on average, and a compound carries its elements' errors in proportion.", "A label such as Rb1 counts that element's sites, in the structure's order.", "The formation energy is relative to bcc Rb, fcc Ce, fcc Cu and F₂ molecules.", "Our list of phases has no other structure of this formula, so none was compared.", "r²SCAN can choose the wrong magnetic order, or give one to a crystal that really has none."], "caution": "Some of these results are doubtful; see the notes after them.", "structure": {"cell": {"a": 12.478, "b": 7.15, "c": 7.718, "beta": 122.8}, "sites": [["Rb", "2a", 0, 0, 0], ["Rb", "2a", 0.2177, 0, 0.6575], ["Ce", "2a", 0.5937, 0, 0.8506], ["Cu", "2a", 0.577, 0, 0.3353], ["Cu", "4b", 0.3245, 0.2503, 0.322], ["F", "2a", 0.2771, 0, 0.328], ["F", "2a", 0.4845, 0, 0.9964], ["F", "2a", 0.6913, 0, 0.6879], ["F", "2a", 0.8215, 0, 0.2222], ["F", "4b", 0.182, 0.3071, 0.337], ["F", "4b", 0.1878, 0.2281, 0.9632], ["F", "4b", 0.4437, 0.2094, 0.6649], ["F", "4b", 0.4746, 0.2004, 0.3292]], "relaxed_in": "r²SCAN", "before_relaxation": {"source": "a calculated one from the Alexandria database", "space_group": "R-3m", "cell": {"a": 7.328, "c": 19.696}, "sites": [["Rb", "6c", 0, 0, 0.3959], ["Ce", "3a", 0, 0, 0], ["Cu", "9d", 0.5, 0, 0.5], ["F", "18h", 0.1318, 0.8682, 0.1681], ["F", "18h", 0.1527, 0.8473, 0.9482]]}}, "values": {"formation_energy_eV_per_atom": -2.697, "energy_above_hull_meV_per_atom": 47, "cohesive_energy_eV_per_atom": 4.24, "band_gap_eV": 0.83, "gap_is_direct": false, "least_direct_gap_eV": 0.85, "density_g_per_cm3": 4.19, "volume_Å3_per_atom": 16.08, "magnetic_order": "ferrimagnetic", "kind_of_order_is_decided_in_this_method": true, "net_moment_μB_per_formula_unit": 1.0, "dimensions_of_bonding": 3, "is_polar": true, "nearest_neighbours_Å": {"Cu–F": 1.88, "Ce–F": 2.17, "Rb–F": 2.91}, "neighbours": {"Rb1": "13 F at 2.98 to 3.58 Å [2 more F at 4.22 Å]", "Rb2": "12 F at 2.91 to 3.61 Å [2 more F at 4.03 Å]", "Ce": "7 F (6 at 2.17 to 2.21 and 1 at 2.73 Å)", "Cu1 and Cu2": "6 F (4 at 1.88 to 1.94 and 2 at 2.21 to 2.34 Å) [CuF₆ octahedron, uneven bonds, angles 75 to 117°]", "F1 and F5": "2 Cu at 1.89 to 1.90 Å (142 to 146° apart) and 2 Rb at 2.98 to 3.22 Å", "F2": "1 Ce at 2.19 Å, 1 Cu at 2.21 Å and 3 Rb (1 at 2.91 and 2 at 3.58 Å)", "F3": "1 Ce at 2.17 Å, 1 Cu at 2.29 Å and 3 Rb (1 at 3.25 and 2 at 3.61 Å)", "F4": "2 Cu at 1.94 Å (134° apart), 1 Ce at 2.73 Å and 1 Rb at 3.47 Å", "F6 and F7": "1 Ce at 2.19 to 2.21 Å, 1 Cu at 2.24 to 2.34 Å and 2 Rb at 2.99 to 3.17 Å", "F8": "2 Cu at 1.88 and 1.90 Å (142° apart) and 2 Rb at 3.45 and 3.47 Å"}, "shortest_distances_of_other_pairs_Å": {"Cu–Cu": 3.57, "Ce–Cu": 3.66, "Rb–Cu": 3.86}, "lowest_mixture_of_other_formulas": [{"formula": "RbCeF5", "space_group": "C2/c", "share_of_atoms": 0.389, "formation_energy_eV_per_atom": -3.786, "structure_is_by_analogy": true}, {"formula": "CuF2", "space_group": "P2_1/c", "share_of_atoms": 0.333, "formation_energy_eV_per_atom": -1.833, "structure_is_from": "the Materials Project"}, {"formula": "RbCuF3", "space_group": "I4/mcm", "share_of_atoms": 0.278, "formation_energy_eV_per_atom": -2.38, "structure_is_from": "the Materials Project"}], "energy_above_that_mixture_meV_per_atom": 47}, "notes_on_the_results": {"notes": ["The crystal's relaxation began in space group R-3m with 18 atoms in the primitive cell, and didn't keep that symmetry.", "Through its 7 F, Ce shares edges with 2 Cu, and corners with 4 Cu. Through its 6 F, Cu1 shares corners with 2 Ce and 4 Cu (Cu–F–Cu 142 to 146°). Through its 6 F, Cu2 shares an edge with 1 Ce, and corners with 1 Ce and 4 Cu (Cu–F–Cu 134 to 146°). That count leaves out Rb.", "The band gap runs from the top of the valence bands at a point near k = (0.01, 0.32, 0.06) in the majority spin to the bottom of the conduction bands at the zone-boundary point k = (0, 0, 0.5) in the other. The least direct gap within one spin lies at a point near k = (0.01, 0.32, 0.06). Here k is in the reciprocal axes of the conventional cell.", "Without a U, the gap in r²SCAN of a compound with moments on an open d shell can be several times too narrow."]}, "run_times": {"relaxation_and_ground_state": ["The learned potential PET-MAD, first guess at the structure, which DFT may not use (18 atoms): 16 s on 4 vCPUs (AMD EPYC).", "r²SCAN single point, 3 runs (18 atoms): from 12 s (4×4×4 k-mesh, spin-polarised, light settings) to 22 s (50 k-points, spin-polarised) on 4 vCPUs (Intel Xeon), summing to 47 s.", "r²SCAN single point, 15 runs (spin-polarised): from 9 s (18 atoms, 4×4×4 k-mesh, light settings) to 1.9 min (36 atoms, 72 k-points) on 16 vCPUs (Intel Xeon), summing to 10 min.", "r²SCAN relaxation, 5 runs (spin-polarised): from 19 s (18 atoms, 4×4×4 k-mesh, 8 steps) to 2.5 min (36 atoms, 32 k-points, 8 steps) on 16 vCPUs (Intel Xeon), summing to 6.3 min.", "r²SCAN single point with band energies, 2 runs (18 atoms, 168 k-points, spin-polarised): 91 s (bands at 64 k-points) and 2.0 min (bands at 260 k-points) on 16 vCPUs (Intel Xeon).", "Together these used 5.5 vCPU-hours."]}}